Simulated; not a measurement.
{"formula": "Li5V(PO4)2F2", "space_group": "P2_1/c", "property": "a calculation that gave no result", "of": {"calculation": "magnetocrystalline anisotropy", "settings": {"functional": "r2SCAN", "self-consistent": false}}, "method": {"name": "magnetocrystalline anisotropy, for the crystal as relaxed in r²SCAN+U (U = 1 eV on V)", "program": "dft"}, "notes": ["The remaining notes are on the crystal's structure and ground state.", "In our tests on oxides, the gap in r²SCAN with a U missed measured ones by 0.5 eV on average, and was about as often too wide as too narrow.", "r²SCAN+U can choose the wrong magnetic order, or give one to a crystal that really has none."], "caution": "The crystal's structure or ground state is in some doubt; see the notes after the results.", "structure": {"cell": {"a": 6.362, "b": 10.755, "c": 10.357, "beta": 89.95}, "sites": [["Li", "2a", 0, 0, 0], ["Li", "2c", 0, 0, 0.5], ["Li", "4e", 0.0095, 0.166, 0.2689], ["Li", "4e", 0.2408, 0.0825, 0.7724], ["Li", "4e", 0.2446, 0.7237, 0.0258], ["Li", "4e", 0.4628, 0.6629, 0.2556], ["V", "2b", 0.5, 0, 0], ["V", "2d", 0.5, 0, 0.5], ["P", "4e", 0.2405, 0.5792, 0.7443], ["P", "4e", 0.248, 0.2448, 0.5237], ["O", "4e", 0.0454, 0.5122, 0.6951], ["O", "4e", 0.053, 0.1836, 0.4679], ["O", "4e", 0.2379, 0.7181, 0.7159], ["O", "4e", 0.2572, 0.2441, 0.6719], ["O", "4e", 0.261, 0.1186, 0.9744], ["O", "4e", 0.2619, 0.5565, 0.8915], ["O", "4e", 0.4405, 0.5176, 0.6842], ["O", "4e", 0.4426, 0.1766, 0.4651], ["F", "4e", 0.2741, 0.5293, 0.133], ["F", "4e", 0.2889, 0.625, 0.4401]], "relaxed_in": "r²SCAN+U (U = 1 eV on V)", "starting_structure": "a measured one from the Crystallography Open Database"}, "ground_state": {"method": "r²SCAN+U", "program": "dft", "energy_above_hull_meV_per_atom": 5, "magnetic_order": "ferrimagnetic", "kind_of_order_is_decided_in_this_method": false}, "notes_on_the_results": {"notes": ["The anisotropy is not settled, since the spins' response to spin–orbit coupling comes out unstable. An unstable response may be the method's fault, or the calculated collinear order may be no minimum.", "The remaining notes are on the crystal's structure and ground state.", "The magnetic order is undecided, since the lowest states are too close to rank with confidence. Its opposed V moments are equal, as in an antiferromagnet, and it counts as ferrimagnetic only because no symmetry relates their sites."]}, "run_times": {"this_calculation": ["r²SCAN single point with force-theorem magnetic anisotropy, stopped by an error, 3 runs (72 atoms, 16 k-points, spin-polarised): 3.1 to 8.6 min each on 16 vCPUs (AMD EPYC), summing to 17 min."]}}